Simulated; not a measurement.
{"formula": "CoP3", "space_group": "Im-3", "property": "relaxed structure and ground state", "method": {"name": "MS2", "program": "VASP 6.6.1", "in_general": "The crystal is relaxed with density functional theory in VASP, a plane-wave PAW code, using MS2, a meta-GGA functional, with spin. DFT starts from a learned potential's guess (PET-MAD or PET-OMat) where that lies near the starting structure, and from the starting structure too where the guess goes far. A few collinear magnetic orders are tried wherever a moment survives, and the relaxation keeps the starting symmetry unless such an order lowers it. All this is at 0 K, for perfectly ordered crystals, without zero-point energy, spin–orbit coupling, a Hubbard U or long-range dispersion forces. VASP gives the energies, forces and stresses, and our own optimiser moves the atoms and the cell, with the stress corrected for the finite cutoff. In our tests, runs on one structure settled in states up to 0.17 eV per atom apart, and volumes were up to 8% too small."}, "values": {"volume_Å3_per_atom": 14.26, "density_g_per_cm3": 4.42, "formation_energy_eV_per_atom": -0.511, "band_gap_eV": 0.0, "magnetic_order": "none"}, "structure": {"cell": {"a": 7.699}, "sites": [["Co", "8c", 0.25, 0.25, 0.25], ["P", "24g", 0, 0.1437, 0.3502]], "relaxed_in": "MS2", "starting_structure": "a measured one from the Crystallography Open Database", "before_relaxation": {"space_group": "Im-3", "cell": {"a": 7.711}, "sites": [["Co", "8c", 0.25, 0.25, 0.25], ["P", "24g", 0, 0.1451, 0.349]]}}, "measured": ["Measured at an unlisted temperature: a = 7.711 Å (Jeitschko et al., Zeitschrift für anorganische und allgemeine Chemie 626, 1112, 2000; COD 1526482). The relaxed volume is 0.5% smaller. In the measured cell, the relaxed fractional coordinates put every atom within 0.02 Å of its measured place."], "notes_on_the_results": {"notes": ["Relaxed CoP₃: space group Im-3, 16 atoms in the primitive cell, 14.26 Å³ per atom, 4.42 g/cm³", "Neighbours: Co has 6 P at 2.23 Å [CoP₆ octahedron, angles 84 to 96°]. P has 2 P at 2.21 and 2.31 Å and 2 Co at 2.23 Å. The shortest Co–Co distance is 3.85 Å.", "Formation energy: −0.511 eV per atom, from ferromagnetic fcc Co (space group Fm-3m, not its usual form) and black P (space group Cmce; measured enthalpies start from red P or else from white P, which lies higher).", "Magnetism: no moments. No lower state came from starting with parallel spins.", "Band gap (MS2): none, as the valence and conduction bands overlap, by at least 0.05 eV. The density of states at the Fermi level, averaged over about 0.1 eV, is under 0.02 per eV per atom."]}, "run_times": {"this_calculation": ["VASP, MS2 single point, 4 runs (16 atoms, light settings): from 3.7 min (3×3×3 k-mesh, spin-polarised) to 8.0 min (5×5×5 k-mesh, spin-polarised) on 4 vCPUs (AMD EPYC), summing to 23 min.", "VASP, MS2 single point (16 atoms, 6×6×6 k-mesh): 3.6 min on 16 vCPUs (Intel Xeon).", "The learned potential PET-OMat, finite-difference Hessian to precondition DFT's relaxation, 2 runs (16 atoms): 10 to 16 s each on 4 vCPUs.", "VASP, MS2 relaxation, 2 runs (16 atoms): 7.2 min (5×5×5 k-mesh, 3 steps) and 8.8 min (4×4×4 k-mesh, 4 steps) on 16 vCPUs.", "VASP, MS2 single point with band energies (16 atoms, 6×6×6 k-mesh, bands at 129 k-points): 14 min on 16 vCPUs (Intel Xeon).", "Together these used 10 vCPU-hours."]}}